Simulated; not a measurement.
{"formula": "ZnRuO4", "space_group": "P2/c", "property": "quasiparticle band gap", "method": {"name": "G₀W₀ from HSE06, without phonons or spin–orbit coupling", "program": "VASP 6.6.1", "known_error": "We have no test on such magnets, and in our tests on 15 magnetic insulators of 3d metals, G₀W₀ from HSE06 was within 0.45 eV of the measured gap, mostly an optical one, in five of divalent manganese, and 0.8 to 1.8 eV too wide in the others, but in one more, which r²SCAN leaves nearly without a gap, it was 1.1 eV too narrow."}, "notes": ["Whether the gap is direct is judged in the zone of the magnetic cell, which is twice as large as the crystal's primitive cell and folds its bands.", "VASP gives the quasiparticle levels, in the ground state's magnetic order, and our own scripts extrapolate them in k-points and basis and interpolate them between k-points.", "The remaining notes are on the crystal's structure and ground state.", "r²SCAN can choose the wrong magnetic order, or give one to a crystal that really has none."], "caution": "Some of these results are doubtful; see the notes after them.", "structure": {"cell": {"a": 4.575, "b": 5.546, "c": 5.027, "beta": 92.31}, "sites": [["Zn", "2e", 0, 0.1709, 0.25], ["Ru", "2f", 0.5, 0.6625, 0.25], ["O", "4g", 0.2374, 0.1314, 0.6033], ["O", "4g", 0.2838, 0.3869, 0.0706]], "relaxed_in": "r²SCAN", "starting_structure": "a calculated one from the Open Quantum Materials Database"}, "values": {"band_gap_eV": 1.06, "gap_type": "indirect, but nearly direct", "least_direct_gap_eV": 1.14, "numerical_error_eV": 0.17, "band_gap_with_spin_orbit_eV": null, "band_gap_in_HSE06_eV": 1.12, "quasiparticle_weight_at_valence_top": 0.71, "quasiparticle_weight_at_conduction_bottom": 0.71}, "ground_state": {"method": "r²SCAN", "program": "our DFT code", "energy_above_hull_meV_per_atom": 45, "band_gap_eV": 0.08, "magnetic_order": "antiferromagnetic"}, "notes_on_the_results": {"notes": ["By their charge within the atoms' spheres, at the nearest k-points that were calculated, the states at the top are 51% O p and 30% Ru d, and those at the bottom 50% Ru d and 32% O p. In these runs HSE06's own gap is 1.12 eV. The electrons' permittivity ε∞, in the RPA on HSE06's orbitals, is 7.1 on the finest mesh. The quasiparticles' weights Z are 0.71 at the top and 0.71 at the bottom.", "Convergence: meshes of 8 and 12 k-points, with the screening and the empty bands cut off at 100 eV, put the two edge states 1.12 eV apart. Extrapolating the mesh changes that by −0.02 eV, and extrapolating the basis by −0.04 eV. These steps are numerical, and only their sum is G₀W₀'s gap. The basis's effect was found by G₀W₀ from r²SCAN+U on a coarse mesh, in the chemical cell with parallel spins, with cutoffs of up to 400 eV, and carried to these states by a fit on their orbitals. The gap's numerical error is about ±0.17 eV, mostly from the basis.", "With spin–orbit coupling and the spins along c, the gap is 1.06 eV. The shifts are those of like states in self-consistent r²SCAN+U, at the edges' k-points and others near them in energy. That run has a U of 4 eV, starts from the collinear filling of the d orbitals, and tries no other. These values with the coupling are unsure, since on Ru the coupling may be strong enough to reorder a shell or to bring another level to the gap, which such shifts would miss.", "HSE06 can hold up moments and open a false gap in a compound of a 4d or 5d metal that is really a metal, as many ruthenates and molybdates are.", "The remaining notes are on the crystal's structure and ground state.", "In its magnetic order, a distortion strains the crystal by up to 0.2% and shifts atoms by up to 0.01 Å, which is averaged out in the structure that is given.", "The ground state leaves out spin–orbit coupling, which is strong on Ru, and can change or remove the moments, and with them the order and any gap."]}, "run_times": {"this_property": ["Our DFT code, r²SCAN single point with band energies (24 atoms, 192 k-points, bands at 5 k-points, spin-polarised): 40 s on 16 vCPUs (Intel Xeon).", "Our DFT code, HSE06 single point with band energies (24 atoms, 24 k-points, bands at 8 k-points, spin-polarised): 61 s on 16 vCPUs (AMD EPYC)."]}}